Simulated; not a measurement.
{"formula": "Au5Sn", "space_group": "R32", "property": "optical response and colour of a metal", "method": {"name": "r²SCAN", "program": "dft", "known_error": "In our tests on 21 metals, its reflectance near 633 nm missed the measured one by 4 percentage points in the median, but by 19 to 28 in copper, TiN and AuAl₂, and in an earlier test by 38 in VN."}, "notes": ["The spectrum is that of independent particles, without local fields or spin–orbit coupling. The free electrons' damping isn't calculated, but taken as 0.1 eV. The transitions between bands are smeared by 0.1 eV, and their lifetimes, which would smooth peaks and dips, are left out.", "A reflectance is a flat surface's at normal incidence, and the colour is that of its mirror reflection in daylight. They and ε are means over polarisations. The film is free-standing and has that mean ε, and the sunlight is AM1.5G. The sphere is far smaller than the wavelength, and a value for a range is a mean over photon energy.", "r²SCAN puts the filled d bands of Au too high, so any transitions from them begin too low, in a true metal by some tenths of an eV.", "The lowest plasmon is taken as the first energy at which ε₁ rises through zero with an ε₂ under 2, or under 5 if that zero is sharp."], "structure": {"cell": {"a": 5.133, "c": 14.513}, "sites": [["Au", "6c", 0, 0, 0.1698], ["Au", "9d", 0.6715, 0, 0], ["Sn", "3b", 0, 0, 0.5]], "relaxed_in": "r²SCAN", "starting_structure": "a measured one from the Crystallography Open Database"}, "values": {"unscreened_plasma_energy_of_free_electrons_eV": 6.63, "least_unscreened_plasma_energy_over_polarisations_eV": 6.03, "polarisation_of_plasmon_and_onset": "across c", "lowest_plasmon_eV": null, "interband_onset_eV": null, "reflectance_percent": {"450 nm": 59, "550 nm": 69, "633 nm": 76, "650 nm": 77}, "permittivity_at_633_nm": {"ε1": -17, "ε2": 14}, "interband_ε2": {"0.5 eV": 79, "0.75 eV": 59, "1 eV": 49, "1.25 eV": 39, "1.5 eV": 27, "2 eV": 13, "3 eV": 8.5, "5 eV": 5.4}, "plasmonic_quality_−ε1/ε2_at_633_nm": 1.3, "colour_CIELAB": {"L*": 87, "a*": 1, "b*": 8, "C*": 9}, "sunlight_absorbed_by_an_opaque_piece_percent": 26, "daylight_through_a_10_nm_film_percent": 29, "width_of_hyperbolic_range_eV": 0.0, "absorption_of_a_small_sphere_in_water_um2_per_um3": {"400 to 700 nm": 20, "700 to 1350 nm": 2.7}, "mean_interband_ε2_from_800_to_2500_nm": 48}, "ground_state": {"method": "r²SCAN", "program": "dft", "energy_above_hull_meV_per_atom": 35, "magnetic_order": "none"}, "notes_on_the_results": {"notes": ["The free electrons' plasma energy is 6.63 eV (6.9 across c and 6.0 along c). The plasmon is given for light polarised across c, where the crystal conducts best. That polarisation's ε₁ first rises through zero at 5.66 eV, but with an ε₂ of 4.9 that is too damped to count as a plasmon. With such a loss a zero counts only if its width is under a fifth of its energy, and this one's is more than that energy. That polarisation has no plasmon up to 21 eV.", "For light polarised across c, the ε₂ of the transitions between bands is already over 1 at 0.3 eV, the lowest energy that is looked at, so no onset is given.", "At 633 nm, depending on the polarisation, it reflects 75% across c and 78% along c, a contrast of 3 points.", "The absorption of a small sphere of it in water has no strong, clear peak between 0.5 and 5 eV, but rises to 81 μm² per μm³ by 5 eV. The sphere's plasmon needs ε₁ near −3.5 and a small ε₂.", "From 5.66 eV to 5.95 eV, ε₁ is negative for one polarisation and positive for another, and that is the widest of several such stretches. But to count as hyperbolic it has to be larger in size than ε₂ in both, and no such range is 0.05 eV wide. Within that stretch it comes nearest at 5.86 eV, where ε is 0.15 + 5.1i across c and −0.15 + 4.4i along c."]}, "run_times": {"this_property": ["r²SCAN single point with independent-particle optics (6 atoms, 675 k-points, 33 empty bands): 38 min on 4 vCPUs (AMD EPYC)."]}}